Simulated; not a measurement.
{"series": "Selective deposition: Ru(acac)₃ [tris(acetylacetonato)ruthenium], after each inhibitor, on two surfaces. The first is bare Cu(111), and the second is methylated amorphous SiO₂ (a model of SiOCH), with 2.8 Si–CH₃ and 1.4 OH per nm²", "what_changes": "the inhibitor", "about": "These values are gathered from the members' own records, and the series may have further members that aren't given here. A pair of members is compared in the methods that have both. The methods disagree on it if two put it in opposite orders, each by more than any stated margin, and it's otherwise too close to tell if one is within that margin. Signs are counted likewise. A percentage is null where the mean size is within the margin. Agreement between methods doesn't show that they're right.", "quantities": [{"quantity": "the inhibitor's binding energy on the first clean surface less that on the second, in eV, which is negative where the first binds it more strongly", "methods_and_checks": ["Plane-wave PAW DFT, on periodic slabs. Learned potentials quenched any glass and proposed the poses and paths, and r²SCAN+rVV10 refined the lowest, so it gives the structures, bond lengths and charges. The other functionals' energies are single points on those structures, with hybrids only where the slab has a gap. A lower pose or path may exist, and only a few sorts of first reaction were searched. This method's transition states missed our check against measurements: r²SCAN+rVV10 put 18 of 19, mostly of small molecules on silicon and metals, lower against the gas than experiments do, and was off by 0.38 eV on average (76% of their mean size, or 3.7 decades in a rate at 250 °C), and rev-vdW-DF2 by 0.30 eV (59%). A second check judged r²SCAN+rVV10's mean errors by pass marks that we fixed beforehand. Its measurements are mostly of small molecules, and its desorptions mostly of weakly bound ones, near 200 K. The 55 free-energy barriers to desorption from metals were 22% off, mostly too high, which passes, but is no better than guessing one value for all (rev-vdW-DF2 was 30% off, mostly too low, and misses). Without Au and Ag r²SCAN+rVV10's error is 32%, which would miss. The 31 on bare oxides and graphite were 18% off, which passes (rev-vdW-DF2 was 29% off, and misses). The 20 prefactors of desorption were 1.5 decades off, mostly too high, which only just passes, but is no better than guessing one value for all. The 16 free-energy barriers to a first reaction on metals were 26% off, mostly too low, which misses (rev-vdW-DF2 was 26% off, mostly too low, and misses). The 14 free-energy barriers to a layer's decomposition on metals were 51% off, mostly too high, which misses, and is no better than guessing one value for all (rev-vdW-DF2 was 50% off, and misses). The worst was four times too high, in a perfect layer that left its fragments no free site, and 3 more layers gave no value. The 10 chances that a precursor reacts at a collision were 4.2 decades off, too high in 8, which misses, and is no better than guessing one value for all (rev-vdW-DF2 was 4.0 decades off, too high in 8, and misses). About half of those references are our estimates from the dose that saturates a face, whereas the calculation is for its best site. The 12 chances that H₂ or CH₄ reacts at a collision with a metal were 1.6 decades off, too high in 12, which passes (rev-vdW-DF2 was 1.0 decades off, too high in 10, and passes). The 43 full layers' densities were 27% off, which misses. On metals the outcome was right for 42 of 43 molecules that react on heating, and 18 of 27 that leave whole, which misses. Another 5 of its slowest cases hadn't ended. No rate was checked for a precursor of Mo, Ru or Hf, on a native oxide, or for any precursor on a layer. These are calculated steps on ideal slabs, and no forecast of whether or where a film grows, even where the methods agree. A rule that we built on such steps called 22 of 50 published cases of selective deposition rightly (44%), where always saying “no selectivity” gets 25."], "members": [{"member": "AcOH [acetic acid]", "note": "Its binding on SiOCH has these doubts. The search for poses also met a reacted state (AcOH → C₂H₄O₂(CH₃)*, with what it took from the face in brackets) at about -1.0 eV in r²SCAN+rVV10, below the bound molecule and every product on the surface that is given. No path to it is given, so the molecule may be held more firmly than these values and rates suggest.", "r²SCAN+rVV10": 0.18, "rev-vdW-DF2": 0.32, "optB88-vdW": 0.43}, {"member": "SiMe₂(NMe₂)₂ [bis(dimethylamino)dimethylsilane]", "r²SCAN+rVV10": -0.24, "rev-vdW-DF2": 0.09, "optB88-vdW": 0.16}, {"member": "SiMe₃(NMe₂) [(dimethylamino)trimethylsilane]", "r²SCAN+rVV10": -0.09, "rev-vdW-DF2": 0.13, "optB88-vdW": 0.17}], "agreement": {"margin": 0.05, "all methods": {"on_each_member's_sign": {"agree": 1, "disagree": 2}, "on_each_pair's_order": {"agree": 2, "disagree": 0, "too_close_to_tell": 1}}, "rev-vdW-DF2 against r²SCAN+rVV10": {"on_each_member's_sign": {"agree": 1, "disagree": 2}, "on_each_pair's_order": {"agree": 2, "disagree": 0, "too_close_to_tell": 1}, "mean_difference": 0.23, "mean_absolute_difference_as_percent_of_the_mean_size": 135.3, "mean_absolute_difference_in_changes_between_members_as_percent_of_their_mean_size": 45.2}, "optB88-vdW against r²SCAN+rVV10": {"on_each_member's_sign": {"agree": 1, "disagree": 2}, "on_each_pair's_order": {"agree": 2, "disagree": 0, "too_close_to_tell": 1}, "mean_difference": 0.303, "mean_absolute_difference_as_percent_of_the_mean_size": 178.4, "mean_absolute_difference_in_changes_between_members_as_percent_of_their_mean_size": 35.7}}}]}